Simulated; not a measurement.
{"formula": "Ni3RuPt12", "space_group": "P4/mmm", "property": "relaxed structure and formation energy", "method": {"name": "r²SCAN", "program": "dft", "known_error": "On magnetic metals in our tests, it missed measured formation enthalpies by 0.08 eV per atom and volumes by 2% on average. Its competing phases and elements may have used any of our builds. Put on one zero, their energies agreed within 0.13 meV per atom in nine of ten, but about one magnetic run in fifty ended in another state."}, "notes": ["A learned potential took the relaxation's first steps, and DFT finished it. No distortion of lower symmetry was looked for, except any that an order of spins or orbitals brings, so the crystal may be unstable against one.", "The values with spin–orbit coupling rest on a further run, with no atom moved and the spins started along c. All the others leave it out.", "The hull is built from a list of measured and predicted phases of these elements, in the same method. Most of those were relaxed by a learned potential and then loosely by DFT, which in a few left the potential's cell as it was.", "In our tests the cohesive energies of 22 transition metals missed by 0.4 eV per atom on average, and a compound carries its elements' errors in proportion.", "The states at the Fermi level are averaged over about 0.1 eV.", "A label such as Ni1 counts that element's sites, in the structure's order.", "The formation energy is relative to ferromagnetic fcc Ni, hcp Ru and fcc Pt.", "Our list of phases has no other structure of this formula, so none was compared.", "The magnetic orders were compared without spin–orbit coupling, which is strong on Ru, and can change which is lowest.", "r²SCAN can give a metal moments that are too large, or that the real one lacks, and can choose the wrong order."], "structure": {"cell": {"a": 3.87, "c": 15.498}, "sites": [["Ni", "1a", 0, 0, 0], ["Ni", "2g", 0, 0, 0.2462], ["Ru", "1b", 0, 0, 0.5], ["Pt", "1c", 0.5, 0.5, 0], ["Pt", "1d", 0.5, 0.5, 0.5], ["Pt", "2h", 0.5, 0.5, 0.2475], ["Pt", "4i", 0, 0.5, 0.1233], ["Pt", "4i", 0, 0.5, 0.3718]], "relaxed_in": "r²SCAN", "before_relaxation": {"source": "a calculated one from the Alexandria database", "space_group": "P4/mmm", "cell": {"a": 3.898, "c": 15.579}, "sites": [["Ni", "1a", 0, 0, 0], ["Ni", "2g", 0, 0, 0.2484], ["Ru", "1b", 0, 0, 0.5], ["Pt", "1c", 0.5, 0.5, 0], ["Pt", "1d", 0.5, 0.5, 0.5], ["Pt", "2h", 0.5, 0.5, 0.2479], ["Pt", "4i", 0, 0.5, 0.1241], ["Pt", "4i", 0, 0.5, 0.3733]]}}, "values": {"formation_energy_eV_per_atom": -0.055, "energy_above_hull_meV_per_atom": 28, "cohesive_energy_eV_per_atom": 5.58, "band_gap_eV": 0.0, "states_at_fermi_level_per_eV_per_atom": 1.19, "unenhanced_sommerfeld_coefficient_mJ_per_K2_per_mol_of_atoms": 2.81, "density_g_per_cm3": 18.73, "volume_Å3_per_atom": 14.51, "magnetic_order": "ferromagnetic", "kind_of_order_is_decided_in_this_method": true, "net_moment_μB_per_formula_unit": 8.31, "formation_energy_with_spin_orbit_eV_per_atom": -0.046, "band_gap_with_spin_orbit_eV": 0.0, "states_at_fermi_level_with_spin_orbit_per_eV_per_atom": 1.25, "dimensions_of_bonding": 3, "is_polar": false, "nearest_neighbours_Å": {"Ni–Pt": 2.72, "Pt–Pt": 2.72, "Ru–Pt": 2.74}, "neighbours": {"Ni1 and Ni2": "12 Pt at 2.72 to 2.74 Å [cuboctahedron]", "Ru": "12 Pt (4 at 2.74 and 8 at 2.77 Å) [cuboctahedron]", "Pt1, Pt3 and Pt4": "8 Pt at 2.72 to 2.74 Å and 4 Ni at 2.72 to 2.74 Å [cuboctahedron]", "Pt2": "4 Ru at 2.74 Å and 8 Pt at 2.77 Å [cuboctahedron]", "Pt5": "8 Pt (2 at 2.73, 4 at 2.74 and 2 at 2.77 Å), 2 Ni at 2.74 Å and 2 Ru at 2.77 Å [cuboctahedron]"}, "shortest_distances_of_other_pairs_Å": {"Ni–Ni": 3.82, "Ru–Ru": 3.87, "Ni–Ru": 3.93}, "lowest_mixture_of_other_formulas": [{"formula": "Ni2Pt7", "space_group": "P-31m", "share_of_atoms": 0.75, "formation_energy_eV_per_atom": -0.093, "structure_is_from": "Alexandria"}, {"formula": "NiPt5", "space_group": "Cmmm", "share_of_atoms": 0.125, "formation_energy_eV_per_atom": -0.07, "structure_is_from": "Alexandria"}, {"formula": "RuPt", "space_group": "P4/nmm", "share_of_atoms": 0.125, "formation_energy_eV_per_atom": -0.037, "structure_is_from": "Alexandria"}], "energy_above_that_mixture_meV_per_atom": 28}, "run_times": {"relaxation_and_ground_state": ["The learned potential PET-OMat, first guess at the structure, which DFT may not use (16 atoms): 10 s on 4 vCPUs (AMD EPYC).", "r²SCAN single point, 3 runs (16 atoms): from 23 s (36 k-points, spin-polarised) to 66 s (200 k-points, spin-polarised, light settings) on 4 vCPUs (Intel Xeon), summing to 2.0 min.", "r²SCAN single point, 12 runs (spin-polarised): from 14 s (16 atoms, 243 k-points, light settings) to 8.1 min (64 atoms, 216 k-points) on 16 vCPUs, summing to 18 min.", "r²SCAN relaxation, 5 runs (spin-polarised): from 44 s (32 atoms, 100 k-points, 5 steps) to 4.5 min (64 atoms, 40 k-points, 5 steps) on 16 vCPUs, summing to 9.1 min.", "r²SCAN single point, 8 runs (spin-polarised, light settings): from 14 s (16 atoms, 243 k-points) to 3.2 min (32 atoms, 128 k-points) on 16 vCPUs, summing to 12 min.", "r²SCAN single point with band energies (16 atoms, 864 k-points, bands at 111 k-points, spin-polarised): 28 s on 16 vCPUs (AMD EPYC).", "r²SCAN single point with density of states (16 atoms, 98 k-points, 784-point k-mesh for the density of states, spin-polarised): 58 s on 16 vCPUs (Intel Xeon).", "r²SCAN+SOC single point with density of states (16 atoms, 98 k-points, 784-point k-mesh for the density of states): 2.8 min on 16 vCPUs (Intel Xeon).", "Together these used 12 vCPU-hours."]}}